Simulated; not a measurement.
{"formula": "Li8ThSe6", "space_group": "R-3", "property": "refractive index and optical absorption", "method": {"name": "r²SCAN by independent particles, moved to HSE06's gap, without excitons, local fields, phonons or spin–orbit coupling", "program": "dft", "known_error": "In our tests on 54 crystals with direct gaps over 1.2 eV, it missed the refractive index measured below the gap by 3% on average, while Abbe numbers were about a quarter too high, and absorption near the edge was often only half the measured."}, "notes": ["The onsets share the error of HSE06's gap. In our tests on 150 semiconductors to which it gave 1 to 4 eV, HSE06 missed the measured gap by 0.3 eV on average, and was up to about 1 eV too narrow in ionic ones.", "Coordinates of k are in the reciprocal axes of the conventional cell.", "The remaining notes are on the crystal's structure and ground state.", "The gap in r²SCAN is typically 20 to 30% too narrow, by our tests.", "With spin–orbit coupling a gap in r²SCAN is usually too narrow, so it needn't be nearer the real one than the gap without."], "values": {"refractive_index_at_long_wavelengths": 2.23, "electronic_permittivity": 4.96, "refractive_index_at_589_nm": 2.34, "refractive_index_at_589_nm_by_polarisation": {"across c": 2.33, "along c": 2.36}, "birefringence_at_long_wavelengths": 0.023, "birefringence_at_589_nm": 0.03, "abbe_number": 15, "onset_of_direct_absorption_at_1_per_μm_eV": 4.07, "onset_above_band_gap_eV": 0.21, "onset_of_direct_absorption_at_10_per_μm_eV": 4.25, "direct_absorption_at_589_nm_per_μm": 0, "efficiency_of_an_ideal_solar_cell_0.5_μm_thick_by_direct_absorption_percent": 0.0}, "structure": {"cell": {"a": 7.217, "c": 20.467}, "sites": [["Li", "6c", 0, 0, 0.3366], ["Li", "18f", 0.0059, 0.3469, 0.876], ["Th", "3a", 0, 0, 0], ["Se", "18f", 0.0034, 0.3406, 0.7486]], "relaxed_in": "r²SCAN", "starting_structure": "a calculated one from the Alexandria database"}, "ground_state": {"method": "r²SCAN", "program": "dft", "energy_above_hull_meV_per_atom": 3, "magnetic_order": "none"}, "notes_on_the_results": {"notes": ["Every transition is moved up by 0.38 eV, which makes the least direct gap 4.02 eV, as in HSE06. The band gap in HSE06 is 3.86 eV, and without phonons nothing is absorbed between the two.", "The transition across r²SCAN's least direct gap, at a point near k = (0.63, −0.33, 0.17), is weak: its Kane energy 2|p|²/m is 0.15 eV, as a mean over polarisations (0.05 across c and 0.36 along c). The first transition at that point whose mean Kane energy is 1 eV or more lies 0.43 eV higher.", "Some polarisation reaches 1 per μm at 4.03 eV, and at 4.13 eV all of them do, a spread of 0.10 eV. By axis, it is first reached at 4.13 eV across c and 4.03 eV along c.", "Up to 11 eV, the mean ε₂, smoothed by 0.1 eV, has peaks of 9.9 at 4.7 eV and 9.2 at 7.0 eV.", "Spin–orbit coupling, which is left out, narrows the band gap by 0.15 eV, but hardly changes the least direct one."]}, "run_times": {"this_property": ["HSE06 single point with band energies (15 atoms, 16 k-points, bands at 4 k-points): 19 s on 16 vCPUs (AMD EPYC).", "r²SCAN single point with independent-particle optics (15 atoms, 4×4×4 k-mesh, 137 bands, k·p interpolation between the k-points): 47 s on 4 vCPUs (AMD EPYC).", "r²SCAN single point with independent-particle optics (15 atoms, 4×4×4 k-mesh, 1 k-point for the optics, 44 empty bands): 15 s on 4 vCPUs (AMD EPYC).", "Together these used 9.2 vCPU-minutes."]}}